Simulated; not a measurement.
{"formula": "Ti2Ta4Al3C3", "space_group": "C2/c", "property": "plasma frequency and Fermi velocity", "method": {"name": "r²SCAN", "program": "The DFT code and BoltzTraP2 26.3.1", "known_error": "In our tests on 28 metals, its plasma frequencies missed the measured ones by 13% in the median and were mostly too high, most of all in the magnets Fe and FeSn, at 1.7 and 2.6 times the measured."}, "notes": ["BoltzTraP2 interpolated the bands from 3798 irreducible k-points. The sums over the Fermi surface are at 300 K, without spin–orbit coupling. The plasma frequency is Drude's, unscreened. All electrons are taken to have one mean free path λ, which isn't calculated. Correlations that make electrons heavier are left out."], "values": {"plasma_frequency_eV": 3.86, "rms_fermi_velocity_1e5_m_per_s": 5.04, "resistivity_times_mean_free_path_1e-16_ohm_m2": 17.9, "lowest_plasma_frequency_eV": 2.57, "highest_plasma_frequency_eV": 4.37, "resistivity_times_mean_free_path_along_best_axis_1e-16_ohm_m2": 14.5, "resistivity_times_mean_free_path_along_worst_axis_1e-16_ohm_m2": 32.7}, "structure": {"cell": {"a": 9.193, "b": 5.306, "c": 14.201, "beta": 102.46}, "sites": [["Ti", "8f", 0.0534, 0.0829, 0.9125], ["Ta", "8f", 0.1128, 0.4147, 0.0888], ["Ta", "8f", 0.2213, 0.4172, 0.4112], ["Al", "4e", 0, 0.5886, 0.25], ["Al", "8f", 0.164, 0.0805, 0.2503], ["C", "4c", 0.25, 0.25, 0], ["C", "8f", 0.0828, 0.2484, 0.5]], "relaxed_in": "r²SCAN", "starting_structure": "a calculated one from the Open Quantum Materials Database"}, "ground_state": {"method": "r²SCAN", "program": "dft", "energy_above_hull_meV_per_atom": 0, "magnetic_order": "none"}, "notes_on_the_results": {"notes": ["The plasma frequency is 4.37 eV along a, 4.35 along b and 2.57 normal to the ab plane, with a root mean square of 3.86. On their own k-mesh, these sums have 0.32 states per eV and atom at the Fermi level.", "The resistivity times λ is 14.5 × 10⁻¹⁶ Ω m² along a, 14.7 along b and 32.7 normal to the ab plane, with a harmonic mean of 17.9."]}, "run_times": {"this_property": ["r²SCAN single point with band energies, 13 runs (24 atoms, 160 k-points): from 16 s (bands at 64 k-points) to 1.8 min (bands at 950 k-points) on 16 vCPUs, summing to 14 min.", "BoltzTraP2, band interpolation and Boltzmann transport, 4 runs (24 atoms): from 2 s (8 bands, 64 irreducible k-points) to 12 s (9 bands, 1,313 irreducible k-points) on 4 vCPUs (AMD EPYC), summing to 22 s.", "BoltzTraP2, band interpolation and Boltzmann transport (24 atoms, 9 bands, 3,798 irreducible k-points): 38 s on 32 vCPUs (AMD EPYC).", "Together these used 4.0 vCPU-hours."]}}